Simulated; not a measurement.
{"formula": "Ac2PtN2", "space_group": "I4/mmm", "property": "band gap", "method": {"name": "HSE06, without phonons or spin–orbit coupling, but for the values that name the coupling", "program": "dft", "known_error": "In our tests on nine compounds of Pd, Pt or Ir without moments, none an oxide, fluoride or chloride, HSE06 missed the measured gap by 0.3 eV on average, either way."}, "notes": ["The change that spin–orbit coupling makes to the gap is from HSE06 made self-consistent with it.", "Coordinates of k are in the reciprocal axes of the conventional cell.", "The remaining notes are on the crystal's structure and ground state.", "The ground state's two gaps alone don't show whether spin–orbit coupling has inverted the bands."], "caution": "Some of these results are doubtful; see the notes after them.", "structure": {"cell": {"a": 3.888, "c": 13.005}, "sites": [["Pt", "2a", 0, 0, 0], ["Ac", "4e", 0, 0, 0.3532], ["N", "4e", 0, 0, 0.1634]], "relaxed_in": "r²SCAN", "starting_structure": "a guess, made by putting other elements into another crystal's structure, and relaxing or resizing it with learned potentials"}, "values": {"band_gap_eV": 0.39, "gap_type": "direct", "valence_top_at": "zone-boundary point k = (0.5, 0.5, 0)", "conduction_bottom_at": "zone-boundary point k = (0.5, 0.5, 0)", "least_direct_gap_eV": 0.39, "band_gap_with_spin_orbit_eV": 0.35, "least_direct_gap_with_spin_orbit_eV": 0.35}, "ground_state": {"method": "r²SCAN", "program": "dft", "energy_above_hull_meV_per_atom": 0, "band_gap_eV": 0.11, "band_gap_with_spin_orbit_eV": 0.06, "magnetic_order": "none"}, "notes_on_the_results": {"notes": ["In so narrow a gap the coupling may have inverted the bands, which this calculation doesn't check."]}, "run_times": {"this_property": ["HSE06 single point with band energies, 2 runs (5 atoms, 147 k-points): 21 s (bands at 5 k-points) and 21 s (bands at 4 k-points) on 16 vCPUs (Intel Xeon).", "HSE06 single point (5 atoms, 147 k-points): 17 s on 16 vCPUs (Intel Xeon).", "HSE06+SOC single point with band energies, 2 runs (5 atoms, 147 k-points): 2.0 h (bands at 3 k-points) and 2.1 h (bands at 4 k-points) on 32 vCPUs (Intel Xeon).", "Together these used 131 vCPU-hours."]}}